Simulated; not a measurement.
{"formula": "Ti3AlC2", "space_group": "P6_3/mmc", "property": "the elastic constants, and the bulk, shear and Young's moduli, in HSE06+D3", "method": {"name": "small strains in HSE06, starting from the crystal as relaxed in HSE06+D3", "program": "dft", "run_in": "HSE06+D3", "as_run": ["The DFT code strained the relaxed crystal in HSE06+D3. Its stresses are corrected for a coarse k-mesh by runs of r²SCAN+rVV10. r²SCAN has next to no gap there, so that correction is rough."], "in_general": "The crystal is relaxed in HSE06, with D3 dispersion if its ground state is in HSE06+D3 or has layers, chains or molecules, and strained slightly along each independent direction, in its magnetic order. Each cell's atoms are relaxed on a coarse k-mesh, and r²SCAN's change of stress on a fine one corrects for that, except in magnetic, correlated or nearly gapless insulators. The moduli are Hill's means at 0 K. The DFT code relaxes the crystal and each strained cell's atoms, and gives the stresses. Our own scripts combine them and fit the constants.", "caveats": ["Those differ slightly, which adds to the error of any difference between the runs, and can by itself fail a check."]}, "caution": "Some of these results are doubtful; see the notes after them.", "values": {"bulk_modulus_in_HSE06+D3_in_GPa": 194, "shear_modulus_in_HSE06+D3_in_GPa": 164, "Young's_modulus_in_HSE06+D3_in_GPa": 383}, "structure": {"cell": {"a": 3.016, "c": 18.243}, "sites": [["Ti", "2a", 0, 0, 0], ["Ti", "4f", "1/3", "2/3", 0.1283], ["Al", "2b", 0, 0, 0.25], ["C", "4f", "1/3", "2/3", 0.5698]], "relaxed_in": "HSE06+D3", "starting_structure": "a calculated one from the Materials Project"}, "notes_on_the_results": {"notes": ["The DFT code strained the relaxed crystal in HSE06+D3. Its stresses are corrected for a coarse k-mesh by runs of r²SCAN+rVV10. r²SCAN has next to no gap there, so that correction is rough.", "Elastic constants in GPa (atoms relaxed under strains of about 2%, x along a and y in the plane of a and b): C₁₁ = 437, C₁₂ = 87.7, C₁₃ = 83.3, C₃₃ = 370, C₄₄ = 158.", "A polycrystal, by Hill's mean: bulk modulus 194 GPa, shear modulus 164 GPa, Young's modulus 383 GPa, Poisson's ratio 0.17.", "With 162 k-points on the coarse mesh in place of 128, the bulk and shear moduli are 194 and 163 GPa, and single strains' stiffnesses move by up to 1%.", "Held at the hybrid's lattice and not its own, and with its atoms relaxed, r²SCAN+rVV10 gives a bulk modulus of 211 GPa and a shear modulus of 158 GPa."], "on_the_method": {"caveats": ["With 162 k-points on the coarse mesh in place of 128, the bulk and shear moduli are 194 and 163 GPa, and single strains' stiffnesses move by up to 1%."]}}, "run_times": {"this_calculation": ["r²SCAN+rVV10 relaxation in a fixed cell for the elastic constants, 5 runs (12 atoms, 1,444 k-points): from 15 s (4 steps) to 2.1 min (5 steps) on 16 vCPUs, summing to 5.6 min.", "HSE06+D3 relaxation in a fixed cell for the elastic constants, 4 runs (12 atoms, 128 k-points): from 1.9 min (5 steps) to 3.8 min (4 steps) on 16 vCPUs, summing to 12 min.", "r²SCAN+rVV10 single point for the elastic constants, 8 runs (12 atoms): from 6 s (128 k-points) to 9 s (162 k-points) on 4 vCPUs (AMD EPYC), summing to 57 s.", "r²SCAN+rVV10 single point for the elastic constants, 4 runs (12 atoms, 1,444 k-points): 4 to 26 s each on 16 vCPUs, summing to 48 s.", "HSE06+D3 single point for the elastic constants, 4 runs (12 atoms, 162 k-points): 65 s to 2.0 min each on 16 vCPUs, summing to 6.5 min.", "Together these used 6.7 vCPU-hours."]}}